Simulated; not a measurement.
{"formula": "CuRh2S4", "space_group": "Fd-3m", "property": "the elastic constants, and the bulk, shear and Young's moduli, in a hybrid", "method": {"name": "small strains in a hybrid, starting from the crystal as relaxed in PBE0", "program": "dft", "run_in": "PBE0", "as_run": ["The DFT code strained the relaxed crystal in PBE0. Its stresses are corrected for a coarse k-mesh by runs of r²SCAN. r²SCAN has next to no gap there, so a second coarse mesh checks that correction. With unscreened exchange a metal's shear constants may be further off."], "by_quantity": ["elastic constant C₁₁, elastic constant C₁₂, elastic constant C₁₃, elastic constant C₃₃, elastic constant C₄₄, elastic constant C₆₆: PBE0; from a calculation that gave no moduli"], "in_general": "The crystal is strained slightly along each independent direction, in the hybrid that relaxed it and its own magnetic order. Each cell's atoms are relaxed on a coarse k-mesh, and r²SCAN's change of stress on a fine one corrects for that, except in a magnetic or correlated insulator, or where a strain nearly closes r²SCAN's gap. The moduli are Hill's means at 0 K. The DFT code relaxes the crystal and each strained cell's atoms, and gives the stresses. Our own scripts combine them and fit the constants.", "caveats": ["Those differ slightly, which adds to the error of any difference between the runs, and can by itself fail a check."]}, "caution": "Some of these results are doubtful; see the notes after them.", "structure": {"origin_choice": 2, "cell": {"a": 9.796}, "sites": [["Cu", "8a", 0.125, 0.125, 0.125], ["Rh", "16d", 0.5, 0.5, 0.5], ["S", "32e", 0.2602, 0.2602, 0.2602]], "relaxed_in": "PBE0", "starting_structure": "a measured one from the Crystallography Open Database"}, "values": {"bulk_modulus_in_GPa": null, "shear_modulus_in_GPa": null, "Young's_modulus_in_GPa": null}, "notes_on_the_results": {"notes": ["The DFT code strained the relaxed crystal in PBE0. Its stresses are corrected for a coarse k-mesh by runs of r²SCAN. r²SCAN has next to no gap there, so a second coarse mesh checks that correction. With unscreened exchange a metal's shear constants may be further off.", "Elastic constants in GPa (atoms relaxed under strains of about 2%): C₁₁ = 171, C₁₂ = 89.9, C₄₄ = −8.5.", "The crystal is mechanically unstable, and has no moduli: the strain ε₆ lowers its energy.", "With 64 k-points on the coarse mesh in place of 27, it isn't clearly stable either."], "on_the_method": {"caveats": ["The crystal is mechanically unstable, and has no moduli: the strain ε₆ lowers its energy.", "With 64 k-points on the coarse mesh in place of 27, it isn't clearly stable either."]}}, "run_times": {"this_calculation": ["r²SCAN relaxation in a fixed cell for the elastic constants, 3 runs (14 atoms, 9×9×9 k-mesh): from 26 s (3 steps) to 95 s (6 steps) on 16 vCPUs, summing to 3.2 min.", "PBE0 relaxation in a fixed cell for the elastic constants, 2 runs (14 atoms, 3×3×3 k-mesh): 3.7 min (5 steps) and 5.2 min (6 steps) on 16 vCPUs (Intel Xeon).", "r²SCAN single point for the elastic constants, 4 runs (14 atoms): from 6 s (3×3×3 k-mesh) to 9 s (4×4×4 k-mesh) on 4 vCPUs (AMD EPYC), summing to 29 s.", "r²SCAN single point for the elastic constants, 2 runs (14 atoms, 9×9×9 k-mesh): 15 to 25 s each on 16 vCPUs.", "PBE0 single point for the elastic constants, 2 runs (14 atoms, 4×4×4 k-mesh): 1.7 to 2.2 min each on 16 vCPUs.", "Together these used 4.5 vCPU-hours."]}}